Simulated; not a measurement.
{"film": "amorphous In–Ga oxide (In:Ga = 2:1)", "defect": "an oxygen vacancy", "method": "Plane-wave PAW DFT in VASP 6.6.1, with the potentials In_d, Ga_d_GW, Zn, O and H, at 450 eV, in a periodic amorphous cell of about 72 metal atoms, made self-consistent at the one k-point (¼, ¼, ¼). Each run begins with a rough one in PBEsol, which in a charged cell gives a BRMIX warning, as it starts from neutral atoms. Every run is a single point at a structure that r²SCAN relaxed in our DFT code, in a cell that a learned potential had quenched. A defect's structure is a minimum from a search about one site. It needn't be the lowest there, nor its charge the stable one. The cell has one defect for about 100 O, and a uniform background cancels any charge. Its O are matched to the perfect film's by the least movement, which also names any vacant site, and a distance from the defect is from the nearest of that site and its H. r²SCAN and LAK are meta-GGAs, and HSE06 is a screened hybrid. A hyperfine coupling, as ESR or ENDOR sees it, is between the cell's one unpaired electron and a nucleus, with the atoms at rest, scalar relativity and no spin–orbit coupling. It has an isotropic (Fermi contact) part and a dipolar one, and its principal values include both. The core's polarisation is included for O, and left out for the metals. The nuclear g-factors are 5.586 for ¹H, −0.758 for ¹⁷O, 1.231 for ¹¹⁵In, 1.344 for ⁶⁹Ga and 0.350 for ⁶⁷Zn, from PySCF's table. An atom's spin is that within its own sphere, so the atoms' spins add up to less than one, and H's small sphere holds only about 37% of a neutral H atom's. The spread is the share of the atoms over which the spin lies, by the participation ratio of their spins' sizes. The pattern's standard deviation is that in field of all the ESR lines together, resolved splittings included, from the couplings of all the cell's In, Ga and H, taken as those isotopes, over all directions, at a g of 2 and in a much greater field. It isn't one line's width, and where one nucleus gives most of it, ESR may see separate lines. In, Ga and Zn count as bonded to O within 2.65, 2.35 and 2.5 Å, and to H within 2.45, 2.2 and 2.25, and H to O within 1.3.", "film's_making": "The film is modelled by 8 cubic, periodic and stoichiometric cells of 180 atoms, with no surface and no hydrogen of their own. A learned potential cooled each from a melt, at 10 K/ps from 1,900 to 700 K, at no pressure. r²SCAN relaxed the cells to zero pressure, though a cube keeps a shear stress of about 1 GPa, and aged them: it put a vacancy (neutral, and +2) or a proton at each O, or a hydride beside each metal atom, relaxed, undid that and relaxed again, and kept any form that was over 0.04 eV lower with no O–O or metal–metal bond. A wider search can still find lower ones. A sputtered or ALD film isn't made so, and its structure may differ.", "known_errors": "Such a form is almost never the stable one, and many sites have none. Of about 2,100, 99% lay over the mean of the two neighbouring charges in HSE06, and a neutral H atom by 1.7 to 3.2 eV. In eight small radicals in r²SCAN, each element's largest principal values were on average within 3% of those of PySCF with all electrons. In another, whose spin lies in a p orbital of O, r²SCAN's isotropic part there was 50% too large, and HSE06's 4%. At a Zn with spin in its d shell, the core's term that is left out can exceed the isotropic coupling. In six defects' cells in r²SCAN, four k-points moved the largest isotropic coupling by at most 3%, though in three the gap closed, so a larger cell, which wasn't tried, might not hold the electron so. LAK's and HSE06's values are at r²SCAN's structure, and would differ at their own. No second code has repeated a film.", "lab_check": "Against the largest principal values at ten nuclei, of interstitial Zn in ZnSe, H in CaF₂, muonium in MgO and the radicals ZnH, GaO and InO, HSE06's median miss was 5%, with eight within 30%, which passes our bars of 15% and three quarters. r²SCAN's was 5%, and LAK's 6%. But the only Ga and In among them, in GaO and InO, were 46 and 68% too small in HSE06, 30 and 44% in r²SCAN, and 10 and 12% in LAK. We found no measured coupling of a vacancy, or in a film.", "series": "Hyperfine couplings: oxygen vacancies in amorphous In–Ga oxide (In:Ga = 2:1)", "cell": {"name": "cell 7, site 137, from a later search", "atoms_with_no_defect": "In48 Ga24 O108", "side_Å": 13.21, "film's_density_g/cm³": 6.44}, "charge": "+1", "metals_about_the_vacant_site_in_the_perfect_film": "In4", "atoms_within_4_Å_of_the_defect_or_described_below,_by_their_numbers_in_this_cell,_xyz_in_Å": "the vacant site: 0.00 0.00 0.00; In 11: -1.29 1.38 1.00; O 123: 1.73 0.25 1.25; In 24: 0.68 -1.22 -1.69; In 27: 1.61 1.71 -0.26; In 16: 0.67 -1.64 1.71; O 136: -2.31 0.33 -1.39; O 93: 0.72 -2.65 -0.19; O 156: -1.94 -2.10 0.31; O 139: 0.07 2.88 0.58; O 149: 2.51 0.14 -1.54; O 111: -2.33 -0.12 2.14; Ga 51: -2.79 -1.47 -1.18; O 74: -1.32 -2.19 -2.22; O 100: 0.27 -0.11 -3.40; O 81: -0.54 1.74 3.05; O 126: 1.50 2.60 -2.21; In 20: -1.65 0.66 -3.33; Ga 68: 3.44 -0.60 1.67; O 112: 0.88 -0.74 3.70; O 119: 2.64 -2.26 1.75; O 178: -0.75 -2.68 2.74; In 40: 1.60 1.16 3.41", "about_this_form": ["In r²SCAN this form's highest filled level lies over the conduction edge or within 0.6 eV of it, so in a larger cell the band may take its electrons."], "electrons": "one more than O²⁻, OH⁻, H⁻ and H₂ need", "spin's_spread": {"r²SCAN": 0.133, "LAK": 0.105, "HSE06": 0.098}, "atom_with_the_most_spin_in_its_sphere": {"r²SCAN": "In 11", "LAK": "In 11", "HSE06": "In 11"}, "nuclei,_which_are_any_H_and_the_atoms_with_the_most_spin_or_contact_density": [{"nucleus": "¹¹⁵In of atom 11", "neighbours": "O at 2.07, 2.14, 2.15 and 2.22 Å; nearest metal Ga at 3.05 Å", "from_the_defect_Å": 2.13, "in_the_perfect_film": "O at 2.09, 2.12, 2.13, 2.18 and 2.21 Å; nearest metal Ga at 3.02 Å", "moved_from_there_Å": 0.05, "spin_in_s,_p_and_d": {"r²SCAN": "0.048 0.029 0.006", "LAK": "0.052 0.036 0.006", "HSE06": "0.056 0.031 0.007"}, "isotropic_coupling_MHz": {"r²SCAN": 1479, "LAK": 1510, "HSE06": 1592}, "principal_values_MHz": {"r²SCAN": [1445, 1447, 1544], "LAK": [1467, 1472, 1590], "HSE06": [1552, 1557, 1668]}}, {"nucleus": "¹⁷O of atom 139", "neighbours_(and_how_many_O_each_metal_has)": "Ga at 2.02 Å (5 O), In at 2.07 Å (4 O), In at 2.11 Å (5 O)", "from_the_defect_Å": 2.94, "in_the_perfect_film": "Ga at 1.95 Å (5 O), In at 2.09 Å (5 O), In at 2.13 Å (6 O)", "moved_from_there_Å": 0.11, "spin_in_s,_p_and_d": {"r²SCAN": "0.006 0.055 0.000", "LAK": "0.007 0.063 0.000", "HSE06": "0.007 0.061 0.000"}, "isotropic_coupling_MHz": {"r²SCAN": -57.1, "LAK": -62.0, "HSE06": -62.0}, "principal_values_MHz": {"r²SCAN": [-45.8, -46.3, -79.2], "LAK": [-50.6, -50.9, -84.5], "HSE06": [-48.9, -49.5, -87.4]}}, {"nucleus": "¹¹⁵In of atom 24", "neighbours": "O at 2.07, 2.08, 2.14, 2.28 and 2.29 Å; nearest metal In at 3.04 Å", "from_the_defect_Å": 2.19, "in_the_perfect_film": "O at 2.10, 2.11, 2.15, 2.22, 2.25 and 2.35 Å; nearest metal In at 3.07 Å", "moved_from_there_Å": 0.07, "spin_in_s,_p_and_d": {"r²SCAN": "0.022 0.015 0.005", "LAK": "0.022 0.017 0.006", "HSE06": "0.025 0.017 0.005"}, "isotropic_coupling_MHz": {"r²SCAN": 677, "LAK": 640, "HSE06": 711}, "principal_values_MHz": {"r²SCAN": [657, 659, 714], "LAK": [617, 618, 686], "HSE06": [688, 690, 754]}}, {"nucleus": "¹⁷O of atom 123", "neighbours_(and_how_many_O_each_metal_has)": "Ga at 1.95 Å (4 O), In at 2.11 Å (5 O), In at 2.21 Å (5 O), In at 2.35 Å (6 O)", "from_the_defect_Å": 2.15, "in_the_perfect_film": "Ga at 1.85 Å (4 O), In at 2.07 Å (6 O), In at 2.18 Å (6 O), In at 2.39 Å (6 O)", "moved_from_there_Å": 0.46, "spin_in_s,_p_and_d": {"r²SCAN": "0.007 0.030 0.000", "LAK": "0.008 0.036 0.000", "HSE06": "0.009 0.028 0.000"}, "isotropic_coupling_MHz": {"r²SCAN": -68.7, "LAK": -73.8, "HSE06": -79.8}, "principal_values_MHz": {"r²SCAN": [-62.0, -62.8, -81.3], "LAK": [-66.9, -67.0, -87.4], "HSE06": [-72.4, -73.6, -93.3]}}, {"nucleus": "¹¹⁵In of atom 27", "neighbours": "O at 2.10, 2.11, 2.11, 2.14 and 2.21 Å; nearest metal Ga at 3.06 Å", "from_the_defect_Å": 2.36, "in_the_perfect_film": "O at 2.07, 2.13, 2.16, 2.17, 2.21 and 2.26 Å; nearest metal Ga at 3.06 Å", "moved_from_there_Å": 0.11, "spin_in_s,_p_and_d": {"r²SCAN": "0.013 0.004 0.003", "LAK": "0.012 0.003 0.004", "HSE06": "0.016 0.005 0.004"}, "isotropic_coupling_MHz": {"r²SCAN": 413, "LAK": 344, "HSE06": 464}, "principal_values_MHz": {"r²SCAN": [403, 405, 432], "LAK": [332, 333, 367], "HSE06": [452, 454, 486]}}, {"nucleus": "¹¹⁵In of atom 16", "neighbours": "O at 2.03, 2.07, 2.16, 2.19 and 2.21 Å; nearest metal Ga at 2.96 Å", "from_the_defect_Å": 2.46, "in_the_perfect_film": "O at 2.09, 2.09, 2.22, 2.24, 2.24 and 2.39 Å; nearest metal Ga at 3.04 Å", "moved_from_there_Å": 0.26, "spin_in_s,_p_and_d": {"r²SCAN": "0.007 0.003 0.001", "LAK": "0.006 0.003 0.001", "HSE06": "0.009 0.004 0.001"}, "isotropic_coupling_MHz": {"r²SCAN": 229, "LAK": 179, "HSE06": 249}, "principal_values_MHz": {"r²SCAN": [224, 225, 238], "LAK": [173, 174, 189], "HSE06": [243, 243, 261]}}], "ESR_pattern's_standard_deviation_mT": {"whole": {"r²SCAN": 179.1, "LAK": 175.8, "HSE06": 190.4}, "without_the_nucleus_that_adds_most": {"r²SCAN": 95.0, "LAK": 82.8, "HSE06": 97.5}}, "run_times": ["r²SCAN single point with spin, and hyperfine couplings, in VASP (179 atoms): 2,736 s on 16 vCPUs (AMD EPYC).", "LAK single point with spin, and hyperfine couplings, in VASP (179 atoms): 4,744 s on 16 vCPUs (AMD EPYC).", "HSE06 single point with spin, and hyperfine couplings, in VASP (179 atoms): 2,893 s on 32 vCPUs (AMD EPYC)."]}